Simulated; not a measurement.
{"formula": "ScHfPtZn", "space_group": "F-43m", "property": "Bader charges", "method": {"name": "r²SCAN, with Bader's analysis of the density", "program": "our DFT code", "known_error": "In our tests on over 100 crystals, our DFT code's and VASP's mean charges of an element differed by 0.01 e in the median, and by about 0.3 e at most, in perchlorates, where our DFT code's match a calculation with all the electrons."}, "notes": ["A Bader charge is not an oxidation state: in a salt it's usually smaller, and in an alloy it also counts how the atoms share the space.", "Our own script averages the atoms' charges, and gives any maximum of the density on a bond between two like atoms of a non-metal or metalloid to those atoms.", "Electrons between the atoms, as in an electride, count as an atom's unless the density has a maximum there.", "The values leave out spin–orbit coupling."], "structure": {"cell": {"a": 6.607}, "sites": [["Sc", "4a", 0, 0, 0], ["Hf", "4b", 0.5, 0.5, 0.5], ["Pt", "4c", 0.25, 0.25, 0.25], ["Zn", "4d", 0.75, 0.75, 0.75]], "relaxed_in": "r²SCAN", "starting_structure": "a calculated one from the Alexandria database"}, "values": {"mean_charges_e": {"Sc": 1.61, "Hf": 1.56, "Pt": -2.4, "Zn": -0.77}, "mean_basin_volumes_Å3": {"Sc": 10.6, "Hf": 14.8, "Pt": 28.3, "Zn": 18.4}}, "ground_state": {"method": "r²SCAN", "program": "our DFT code", "energy_above_hull_meV_per_atom": 102, "magnetic_order": "none"}, "run_times": {"this_property": ["Our DFT code, r²SCAN single point with Bader charges (4 atoms, 14×14×14 k-mesh): 18 s on 4 vCPUs (Intel Xeon)."]}}